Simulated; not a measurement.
{"formula": "GeS", "space_group": "Pnma", "property": "point defect", "of": {"defect": "Cl on S's site"}, "method": {"name": "HSE06 supercell at one k-point, with the atoms held where r²SCAN+rVV10 left them after a search in PBEsol, and corrected for its size", "program": "VASP 6.6.1, with our DFT code for the band gap and the permittivities, and pydefect 0.10.1 for the correction", "known_error": "Twenty donors' levels were 0.13 eV from measured ones on average, but the eight deeper than 0.1 eV were 0.3 off and the worst 1.2."}, "notes": ["Charges from +1 to −1 were calculated, in a supercell of 48 atoms whose images lie 9.6 Å apart. There, at one mean-value k-point, away from Γ, VASP relaxed nine defect structures with PBEsol, and then, with r²SCAN+rVV10, the best at each charge that the defect held. A relaxation stops, often at its first step in the second functional, once it is predicted to gain under 4 meV more in the first or 8 meV in the second, and that gain is counted. One that runs out of steps may have up to 50 meV left. The size correction (after Kumagai and Oba) uses a static permittivity of 16 to 20 by axis.", "Only the nearest neighbours are listed, so longer bonds may be left out.", "The remaining notes are on the crystal's structure and ground state.", "The gap in r²SCAN+rVV10 is typically 20 to 30% too narrow, by our tests."], "values": {"host_band_gap_eV": 1.69, "stable_charges": [1, -1], "transition_levels": [{"charges": "+1/-1", "above_valence_band_eV": 1.41, "below_conduction_band_eV": 0.28}]}, "structure": {"cell": {"a": 10.573, "b": 3.605, "c": 4.424}, "sites": [["Ge", "4c", 0.1244, 0.25, 0.1302], ["S", "4c", 0.3476, 0.25, 0.9902]], "relaxed_in": "r²SCAN+rVV10", "starting_structure": "a measured one from the Crystallography Open Database"}, "ground_state": {"method": "r²SCAN+rVV10", "program": "our DFT code", "energy_above_hull_meV_per_atom": 20, "magnetic_order": "none"}, "notes_on_the_results": {"notes": ["VASP then ran HSE06 on three of the defect's structures and on the perfect cell, with the atoms held. Those are the states that were stable in r²SCAN or might become so, and the hybrid hasn't tested any other charge. The valence-band top is the perfect cell's highest level, moved by r²SCAN's step from its k-point to the true top, and the gap of 1.7 eV is HSE06's by our DFT code.", "As the Fermi level rises through the gap, the defect's charge goes from +1 to −1. (+1/−1) lies 1.41 eV above the valence-band top and 0.28 eV below the conduction-band bottom. It takes more than one electron at once (negative U), and there the charge 0 lies 0.18 eV higher.", "Counting from the valence-band top, the study from r²SCAN+rVV10's energies, in the same gap, has (+1/−1) at 1.35 eV.", "At a charge of +1, it has 2 Ge at 2.50 to 2.53 Å, where S had 3 Ge at 2.43 Å, and one Ge atom has moved 0.7 Å away from the defect's site. At a charge of −1, it has 2 Ge at 2.43 to 2.82 Å, where S had 3 Ge at 2.43 Å, and 2 Ge atoms have moved 0.6 to 0.7 Å away from the defect's site."]}, "run_times": {"this_property": ["Our DFT code, r²SCAN single point, 2 runs (8 atoms): 4 s (60 k-points) and 7 s (240 k-points) on 4 vCPUs (AMD EPYC).", "Our DFT code, r²SCAN single point with band energies, 3 runs (8 atoms): from 4 s (60 k-points, bands at 14 k-points) to 10 s (60 k-points, bands at 100 k-points) on 4 vCPUs (AMD EPYC), summing to 21 s.", "Our DFT code, HSE06 single point with band energies (8 atoms, 96 k-points, bands at 3 k-points): 56 s on 16 vCPUs (AMD EPYC).", "Our DFT code, r²SCAN DFPT Γ-point phonons, permittivity and Born charges with their ground state (8 atoms, 120 k-points, 576-point k-mesh for the density and further k-points of its own for the field's response): 55 s on 16 vCPUs (AMD EPYC).", "pydefect, finite-size charge corrections, 10 runs: 2 to 3 s each on 4 vCPUs, summing to 22 s.", "Its runs, timed or not, include those on the perfect crystal, and the semilocal search for the defect's structures."]}}